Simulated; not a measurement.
{"formula": "YHfPd2", "space_group": "P4/mmm", "property": "relaxed structure and formation energy", "method": {"name": "r²SCAN", "program": "dft", "known_error": "On alloys and other crystals with few anions or none in our tests, it missed measured formation enthalpies by 0.05 eV per atom and volumes by 1.5% on average. Its competing phases and elements may have used any of our builds. Put on one zero, their energies agreed within 0.13 meV per atom in nine of ten, but about one magnetic run in fifty ended in another state."}, "notes": ["A learned potential took the relaxation's first steps, and DFT finished it. No distortion of lower symmetry was looked for, except any that an order of spins or orbitals brings, so the crystal may be unstable against one.", "The values with spin–orbit coupling rest on a further run, with no atom moved. All the others leave it out.", "The hull is built from a list of measured and predicted phases of these elements, in the same method. Most of those were relaxed by a learned potential and then loosely by DFT, which in a few left the potential's cell as it was.", "In our tests the cohesive energies of 22 transition metals missed by 0.4 eV per atom on average, and a compound carries its elements' errors in proportion.", "The states at the Fermi level are averaged over about 0.1 eV.", "The formation energy is relative to hcp Y (ferromagnetic in r²SCAN, unlike the real metal; the moments lower that metal by about 40 meV per Y atom), hcp Hf and fcc Pd (ferromagnetic in r²SCAN, unlike the real metal; the moments lower that metal by about 10 meV per Pd atom).", "Our list of phases has no other structure of this formula, so none was compared."], "structure": {"cell": {"a": 3.352, "c": 7.103}, "sites": [["Y", "1a", 0, 0, 0], ["Hf", "1b", 0, 0, 0.5], ["Pd", "2h", 0.5, 0.5, 0.2897]], "relaxed_in": "r²SCAN", "before_relaxation": {"source": "a calculated one from the Alexandria database", "space_group": "P4/mmm", "cell": {"a": 3.394, "c": 7.034}, "sites": [["Y", "1a", 0, 0, 0], ["Hf", "1b", 0, 0, 0.5], ["Pd", "2h", 0.5, 0.5, 0.2871]]}}, "values": {"formation_energy_eV_per_atom": -0.752, "energy_above_hull_meV_per_atom": 51, "cohesive_energy_eV_per_atom": 5.42, "band_gap_eV": 0.0, "states_at_fermi_level_per_eV_per_atom": 0.82, "unenhanced_sommerfeld_coefficient_mJ_per_K2_per_mol_of_atoms": 1.93, "density_g_per_cm3": 9.99, "volume_Å3_per_atom": 19.95, "magnetic_order": "none", "formation_energy_with_spin_orbit_eV_per_atom": -0.752, "band_gap_with_spin_orbit_eV": 0.0, "states_at_fermi_level_with_spin_orbit_per_eV_per_atom": 0.82, "dimensions_of_bonding": 3, "is_polar": false, "nearest_neighbours_Å": {"Hf–Pd": 2.8, "Y–Pd": 3.14}, "neighbours": {"Y": "8 Pd at 3.14 Å, 4 Y at 3.35 Å and 2 Hf at 3.55 Å", "Hf": "8 Pd at 2.80 Å, 4 Hf at 3.35 Å and 2 Y at 3.55 Å", "Pd": "4 Hf at 2.80 Å, 5 Pd (1 at 2.99 and 4 at 3.35 Å) and 4 Y at 3.14 Å"}, "lowest_mixture_of_other_formulas": [{"formula": "HfPd", "space_group": "Cmcm", "share_of_atoms": 0.5, "formation_energy_eV_per_atom": -0.684, "structure_is_from": "the Materials Project"}, {"formula": "YPd", "space_group": "Cmcm", "share_of_atoms": 0.5, "formation_energy_eV_per_atom": -0.921, "structure_is_from": "the Materials Project"}], "energy_above_that_mixture_meV_per_atom": 51}, "notes_on_the_results": {"notes": ["No lower state came from starting with parallel or opposed spins."]}, "run_times": {"relaxation_and_ground_state": ["The learned potential PET-MAD, first guess at the structure, which DFT may not use (4 atoms): 10 s on 4 vCPUs (Intel Xeon).", "r²SCAN single point, 17 runs: from 5 s (4 atoms, 486 k-points, light settings) to 15 s (8 atoms, 192 k-points, spin-polarised, light settings) on 4 vCPUs, summing to 2.6 min.", "r²SCAN relaxation (4 atoms, 486 k-points, 5 steps): 10 s on 4 vCPUs (AMD EPYC).", "r²SCAN relaxation (4 atoms, 2,700 k-points, 6 steps): 18 s on 16 vCPUs (AMD EPYC).", "r²SCAN single point with band energies (4 atoms, 576 k-points, bands at 256 k-points): 13 s on 4 vCPUs (AMD EPYC).", "r²SCAN single point with density of states (4 atoms, 1,728 k-points): 14 s on 4 vCPUs (AMD EPYC).", "r²SCAN+SOC single point with density of states (4 atoms, 1,728 k-points): 16 s on 16 vCPUs (AMD EPYC).", "Together these used 23 vCPU-minutes."]}}